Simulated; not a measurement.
{"formula": "BaLaON", "space_group": "Pmc2_1", "property": "refractive index and optical absorption", "method": {"name": "r²SCAN by independent particles, moved to HSE06's gap, without excitons, local fields, phonons or spin–orbit coupling", "program": "dft", "known_error": "In our tests on 54 crystals with direct gaps over 1.2 eV, it missed the refractive index measured below the gap by 3% on average, while Abbe numbers were about a quarter too high, and absorption near the edge was often only half the measured."}, "notes": ["r²SCAN misplaces the f levels of La, so the transitions from or to them are unreliable.", "The onsets share the error of HSE06's gap. In our tests on 150 semiconductors to which it gave 1 to 4 eV, HSE06 missed the measured gap by 0.3 eV on average, and was up to about 1 eV too narrow in ionic ones.", "The remaining notes are on the crystal's structure and ground state.", "The gap in r²SCAN is typically 20 to 30% too narrow, by our tests."], "structure": {"cell": {"a": 4.06, "b": 7.46, "c": 6.397}, "sites": [["Ba", "2a", 0, 0.161, 0], ["La", "2b", 0.5, 0.3432, 0.4904], ["O", "2b", 0.5, 0.3554, 0.1186], ["N", "2a", 0, 0.1962, 0.5776]], "relaxed_in": "r²SCAN", "starting_structure": "a calculated one from the Open Quantum Materials Database"}, "values": {"refractive_index_at_long_wavelengths": 2.21, "electronic_permittivity": 4.88, "refractive_index_at_589_nm": 2.37, "refractive_index_at_589_nm_by_polarisation": {"along a": 2.51, "along b": 2.3, "along c": 2.28}, "birefringence_at_long_wavelengths": 0.163, "birefringence_at_589_nm": 0.227, "abbe_number": null, "onset_of_direct_absorption_at_1_per_μm_eV": 2.59, "onset_above_band_gap_eV": 0.84, "onset_of_direct_absorption_at_10_per_μm_eV": 3.28, "direct_absorption_at_589_nm_per_μm": 0, "efficiency_of_an_ideal_solar_cell_0.5_μm_thick_by_direct_absorption_percent": 8.0}, "ground_state": {"method": "r²SCAN", "program": "dft", "energy_above_hull_meV_per_atom": 101, "magnetic_order": "none"}, "notes_on_the_results": {"notes": ["Every transition is moved up by 0.63 eV, which makes the least direct gap 2.30 eV, as in HSE06. The band gap in HSE06 is 1.75 eV, and without phonons nothing is absorbed between the two.", "The transition across r²SCAN's least direct gap, at Γ, is weak: its Kane energy 2|p|²/m is 0.26 eV, as a mean over polarisations (0.00 along a, 0.09 along b and 0.68 along c). That is summed over the 2 transitions within about 0.03 eV of the lowest. The first transition at that point whose mean Kane energy is 1 eV or more lies 2.58 eV higher.", "Some polarisation reaches 1 per μm at 2.40 eV, and at 3.04 eV all of them do, a spread of 0.64 eV. By axis, it is first reached at 2.53 eV along a, 3.04 eV along b and 2.40 eV along c.", "Up to 9 eV, the mean ε₂, smoothed by 0.1 eV, has peaks of 5.1 at 4.5 eV and 5.7 at 6.0 eV.", "The mean index rises by 0.1698 from 656 to 486 nm, for an Abbe number of 8.1, which doesn't count, since the crystal absorbs at or near those wavelengths.", "Sunlight (AM1.5G) offers 21.1 mA/cm² above the band gap of 1.75 eV, of which a film 500 nm thick on a mirror, with no reflection at its front, absorbs 6.1 by direct transitions. With only the radiative loss of a perfect absorber with that gap, a film's efficiency would be 8.0%. With so indirect a gap a real film also absorbs with a phonon's help, as silicon does, and could be far more efficient."]}, "run_times": {"this_property": ["HSE06 single point with band energies (8 atoms, 108 k-points, bands at 4 k-points): 32 s on 16 vCPUs (Intel Xeon).", "r²SCAN single point with independent-particle optics (8 atoms, 90 k-points, 45-point k-mesh for the optics, 103 bands, k·p interpolation between the k-points): 44 s on 4 vCPUs (Intel Xeon).", "r²SCAN single point with independent-particle optics (8 atoms, 90 k-points, 1 k-point for the optics, 49 empty bands): 24 s on 4 vCPUs (Intel Xeon).", "Together these used 13 vCPU-minutes."]}}